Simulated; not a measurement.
{"step": "RhCp(CO)2* → RhCp(CO)* + CO*", "abbreviations": {"Cp": "cyclopentadienyl, C5H5"}, "face": "Rh(100)", "about": "Part of a network of reactions for the thermal atomic layer deposition of Rh on itself. The slab was cut from the crystal at rev-vdW-DF2's lattice (a = 3.811 Å), and is 7.6 Å thick, with its lowest 60% of atoms held. In rev-vdW-DF2 its surface energy is 14% above that of the lowest face that was tried, (111). In rev-vdW-DF2's tests of this slab with Cl, CO and an adatom, a finer k-mesh than the energies' moved an energy of adsorption by up to 0.01 eV (0.6%), a wider cell (where the site was the same) by 0.007 eV (0.4%), and more held layers by 0.02 eV (1.1%), where the percentages are of those energies' mean size.", "method": "Plane-wave PAW DFT in our DFT code. rev-vdW-DF2 made the structures and vibrations, from starts that learned potentials proposed, and r²SCAN+rVV10, optB88-vdW and RPBE are single points on those structures. optB88-vdW is close kin to rev-vdW-DF2, so their agreement shows little, and RPBE has no dispersion, so it binds large fragments too weakly. A star marks what is adsorbed. Each fragment is alone in its cell on a clean face, where a film that grows is crowded and rough. Energies are electronic, with no zero-point energy unless they say so. The slab is Rh125, with its lowest 75 atoms held, in a cell of 1.82 nm² by 25 Å, with a dipole correction. Its k-mesh is 2×2 shifted for structures and 3×3 shifted for energies, which are extrapolated from a Gaussian smearing of 0.2 eV. Each energy had a search for lower electronic states. rev-vdW-DF2's also tested for a magnet, and the other methods have spin only where it found one. Wavenumbers are with the slab held still, so by the reduced mass the stretch of a bond to one of its atoms is too low, by up to about half where that atom is much the lighter. Reactants and products are each at their lowest found, and apart, from runs that aren't among those timed here. For a metal complex that any cycle doses, a whole silane, H2, O2, O3 and N2O, that is only among the forms in which it lands from the gas. Free molecules and solids were relaxed in rev-vdW-DF2 too, in cells and meshes of their own, and each method has one cutoff for them and the slab. Atoms count as bonded within 1.22 times the sum of their covalent radii plus 0.1 Å, and hollows of different stacking aren't told apart.", "search": "The learned potential PET-MAD began 18 scans and 40 guesses with the bonds half made, and refined the lowest, which it also tried at 24 other places. Another learned potential climbed from 32 copies of the lowest tops. DFT tried 4 of the lowest paths, and a lower one may exist. Moves between sites and conformers are taken to be faster than the step. One calculator jumped between all these structures, which is the likely cause of any warning on its trajectory's energy.", "known_errors": ["Against 15 barriers of small molecules on Ru, Rh, Ir and NiAl, derived from measurements (three are those of functionals that match molecular beams, one of them RPBE), the mean absolute error was 0.41 eV (46% of the mean size) in rev-vdW-DF2, 0.50 (55%) in r²SCAN+rVV10, 0.35 (39%) in optB88-vdW and 0.16 (18%) in RPBE. On average rev-vdW-DF2 put the 7 from the gas 0.56 eV (77%) too low, the 5 splittings on the surface 0.29 eV (31%) too low and the 3 recombinations 0.28 eV (22%) too high. In rev-vdW-DF2, 29 differences between them of over 0.2 eV (0.87 on average) were 58% off, and 86% had the right sign. So rev-vdW-DF2 missed our pass mark (0.2 eV and 25%, with differences under 50% off and 85% right in sign). RPBE met it. Trends between faces are barely tested. No measured case had a halogen, a precursor or a large ligand, or was on Mo or a silicide.", "In all 26 whole reactions that were checked against tabulated enthalpies (of metal halides, carbonyls and RuO₄), all four methods put the way from the gaseous precursor to the film too far uphill, by a mean 1.6 to 1.9 eV a molecule (47% to 57% of the mean size). Their spread doesn't show this error, and how it's shared among the steps is unknown.", "A random 162 steps were searched again on PET-MAD alone, about three times as hard and from another seed. In rev-vdW-DF2 its top was over 0.1 eV lower (about 14% of a typical barrier) in 24, and that much higher in 11. Only 10 of the lower ones were converged saddles that lead to the products, and those were at most 0.5 eV lower.", "As a test of the program alone, VASP made r²SCAN+rVV10 single points on the same structures for 1099 steps of smaller fragments without spin. Its barriers differed from our DFT code's by a mean 0.004 eV (0.6% of their mean size), and by at most 0.03."], "outcome": "The top is a saddle that was converged on DFT's forces, with a negative curvature along its mode. DFT relaxations from its two sides gave the structures before and after it. Those could stop at 0.05 eV/Å, so either may be a shelf and no true minimum.", "top_above_the_reactants_eV": {"rev-vdW-DF2": 0.14, "r²SCAN+rVV10": 0.13, "optB88-vdW": 0.14, "RPBE": 0.15, "range": "0.02 eV, 14% of their mean size (0.01 eV without RPBE)"}, "top_above_the_free_molecule_eV": {"rev-vdW-DF2": -3.98, "r²SCAN+rVV10": -4.61, "optB88-vdW": -3.81, "RPBE": -1.52, "range": "3.09 eV, 89% of their mean size (0.80 eV without RPBE)", "signs": "agree"}, "reaction_energy_eV": {"rev-vdW-DF2": -0.39, "r²SCAN+rVV10": -0.48, "optB88-vdW": -0.39, "RPBE": -0.35, "range": "0.13 eV, 32% of their mean size (0.09 eV without RPBE)", "signs": "agree"}, "rates": {"about": "By transition-state theory, at kT/h over the highest in free energy of the top and the two sides, with no tunnelling, diffusion or count of equivalent paths. Where two fragments meet, a constant is per site, and is to be multiplied by both coverages. The adsorbate's atoms vibrate harmonically on a rigid slab, with imaginary modes and those under 50 cm⁻¹ raised to that, which understates the entropy of what is loosely bound.", "°C": [200, 300, 400], "forward": {"rev-vdW-DF2_zero_point_change_to_the_top_eV": -0.02, "rev-vdW-DF2_prefactor_over_the_top_at_300_°C_per_s": "5.9e+12", "log10_rate_constant_per_s": {"rev-vdW-DF2": [11.5, 11.7, 11.9], "r²SCAN+rVV10": [11.5, 11.8, 11.9], "optB88-vdW": [11.4, 11.7, 11.9], "RPBE": [11.4, 11.7, 11.9], "range": [0.1, 0.1, 0.0], "range_without_RPBE": [0.1, 0.1, 0.0]}}, "backward": {"rev-vdW-DF2_zero_point_change_to_the_top_eV": -0.01, "rev-vdW-DF2_prefactor_over_the_top_at_300_°C_per_s": "9.4e+12", "log10_rate_constant_per_s": {"rev-vdW-DF2": [7.4, 8.4, 9.1], "r²SCAN+rVV10": [6.4, 7.6, 8.4], "optB88-vdW": [7.3, 8.3, 9.0], "RPBE": [7.8, 8.7, 9.4], "range": [1.4, 1.1, 1.0], "range_without_RPBE": [1.0, 0.8, 0.7]}}, "from_the_gas": {"about": "Of an ideal gas that is trapped at every collision, and then either leaves or takes this step, on 15 sites a nm².", "collisions_per_site_and_s_at_10_Pa": [5400.0, 4900.0, 4500.0], "log10_chance_per_collision": {"rev-vdW-DF2": [0.0, 0.0, 0.0], "r²SCAN+rVV10": [0.0, 0.0, 0.0], "optB88-vdW": [0.0, 0.0, 0.0], "RPBE": [0.0, 0.0, 0.0], "range": [0.0, 0.0, 0.0], "range_without_RPBE": [0.0, 0.0, 0.0]}}}, "in_rev-vdW-DF2": {"apart": {"RhCp(CO)2*": "Rh to 4 Rh; C to 1 Rh (×5); C to 2 Rh", "RhCp(CO)*": "Rh to 4 Rh; C to 1 Rh (×4); C to 2 Rh", "CO*": "C to 2 Rh"}, "along_the_path": {"before": {"eV_against_the_top_on_the_structures_mesh": -0.13, "parting_Rh1–C14_Å": 2.06, "bonded": "Rh to 4 Rh; C to 1 Rh (×5); C to 2 Rh"}, "top": {"eV_against_the_top_on_the_structures_mesh": 0.0, "parting_Rh1–C14_Å": 2.53, "bonded": "Rh to 4 Rh; C to 1 Rh (×5); C to 3 Rh"}, "after": {"eV_against_the_top_on_the_structures_mesh": -0.47, "parting_Rh1–C14_Å": 4.11, "bonded": "Rh to 4 Rh; C to 1 Rh (×5); C to 2 Rh"}}, "at_the_top": {"bonds_to_the_slab_Å": {"Rh1–Rh(s)": [2.54, 2.6, 2.65, 2.72], "C2–Rh(s)": [2.1], "C4–Rh(s)": [2.12], "C6–Rh(s)": [2.29], "C10–Rh(s)": [2.3], "C12–Rh(s)": [2.02], "C14–Rh(s)": [2.06, 2.07, 2.52]}, "own_bonds_Å": {"C2–C4": 1.48, "C4–C6": 1.47, "Rh1–C8": 2.05, "C6–C8": 1.47, "C2–C10": 1.47, "C8–C10": 1.47, "Rh1–C12": 1.98, "C12–O13": 1.18, "Rh1–C14": 2.53, "C14–O15": 1.2}, "bader_charge_e": -0.64, "bader_charges_e": {"Rh1": 0.22, "C2": -0.09, "C4": -0.09, "C6": -0.09, "C8": -0.13, "C10": -0.09, "C12": 0.81, "O13": -1.09, "C14": 0.68, "O15": -1.08}, "work_function_eV": {"clean": 5.37, "with_it": 5.13}, "d_band_centre_of_the_bonded_atoms_when_clean_eV": -1.69, "largest_move_of_a_slab_atom_Å": 0.36, "wavenumbers_cm-1": "198i 34 101 114 119 126 142 155 173 178 198 281 301 312 347 354 366 416 422 528 586 743 744 755 774 790 878 886 895 916 958 989 1017 1190 1229 1242 1282 1314 1657 1806 2675 3000 3013 3076 3095", "structure_Å": "Rh1 0.00 0.00 1.83; C2 4.06 -0.66 2.01; H3 4.87 -1.23 2.47; C4 4.10 0.83 2.04; H5 4.96 1.34 2.49; C6 2.74 1.31 2.29; H7 2.58 2.26 2.79; C8 1.91 0.14 2.58; H9 1.27 0.15 3.51; C10 2.66 -1.06 2.21; H11 2.43 -2.03 2.66; C12 -1.49 -1.29 2.09; O13 -2.07 -1.83 2.95; C14 0.09 2.50 1.41; O15 0.00 2.98 2.51; Rh(s) -1.26 -1.34 0.08; Rh(s) -1.14 1.54 0.07; Rh(s) 1.62 -1.27 0.17; Rh(s) 1.61 1.60 0.33; Rh(s) 4.27 -1.22 0.00; Rh(s) 4.27 1.46 0.02; Rh(s) -1.13 4.19 0.01"}}, "notes": ["Whatever has over nine atoms other than H is in a wider cell than the rest. Each energy is taken against its own cell's clean slab."], "doubts": ["Some of these results are doubtful; see the notes after them."], "notes_on_the_results": {"doubts": ["RhCp(CO)2* has a ring that lies on the slab, and holds its Rh by only one carbon, so it's well on the way to splitting.", "RhCp(CO)* has a ligand that touches its Rh only by another atom than the usual C, which is 2.82 Å away.", "RhCp(CO)* has a ring that lies on the slab, and holds its Rh by only one carbon, so it's well on the way to splitting."]}, "run_times": ["a search for a fragment's poses with the learned potential PET-MAD (140 atoms): 3,087 s on 16 vCPUs (Intel Xeon).", "a search for a step's saddles with the learned potential PET-MAD (140 atoms): 2,391 s on 16 vCPUs (Intel Xeon).", "rev-vdW-DF2 search for a saddle and its ends in our DFT code, with the learned potential PET-MAD choosing the steps, 2 runs (140 atoms): 2,466 to 6,415 s each on 16 vCPUs (Intel Xeon).", "rev-vdW-DF2 relaxation of a slab in our DFT code (125 atoms): 209 s on 16 vCPUs (Intel Xeon).", "a run of our DFT code that needed more memory, 2 runs (125 to 140 atoms): 262 to 912 s each on 16 vCPUs (AMD EPYC, Intel Xeon).", "rev-vdW-DF2 single point on a slab in our DFT code, with a search for lower electronic states, 2 runs (125 to 140 atoms): 433 to 1,073 s each on 32 vCPUs (AMD EPYC, Intel Xeon).", "r²SCAN+rVV10 single point on a slab in our DFT code, with a search for lower electronic states, 2 runs (125 to 140 atoms): 561 to 573 s each on 16 vCPUs (Intel Xeon).", "optB88-vdW single point on a slab in our DFT code, with a search for lower electronic states, 2 runs (125 to 140 atoms): 151 to 401 s each on 16 vCPUs (AMD EPYC, Intel Xeon).", "RPBE single point on a slab in our DFT code, with a search for lower electronic states, 2 runs (125 to 140 atoms): 285 to 373 s each on 16 vCPUs (Intel Xeon).", "rev-vdW-DF2 single point on a slab in our DFT code, with a search for lower electronic states (125 atoms): 210 s on 16 vCPUs (Intel Xeon).", "searches for saddles and their ends with a learned potential, and not DFT (140 atoms): 32 s on one shared H100.", "rev-vdW-DF2 force constants of an adsorbate by finite differences in our DFT code, 3 runs (140 atoms): 1,382 to 2,486 s each on 16 vCPUs (AMD EPYC, Intel Xeon)."]}